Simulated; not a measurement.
{"formula": "In3PaBr7", "space_group": "Cm", "property": "relaxed structure and formation energy", "method": {"name": "r²SCAN+rVV10", "program": "dft", "known_error": "On compounds of Pa to Cm in our tests, with or without rVV10, it missed over 50 measured formation enthalpies by 0.07 to 0.08 eV per atom and 147 volumes by 2.2% on average. Its competing phases and elements may have used any of our builds. Put on one zero, their energies agreed within 0.13 meV per atom in nine of ten, but about one magnetic run in fifty ended in another state."}, "notes": ["A learned potential took the relaxation's first steps, and DFT finished it. No distortion of lower symmetry was looked for, except any that an order of spins or orbitals brings, so the crystal may be unstable against one.", "The values with spin–orbit coupling rest on a further run, with no atom moved and the spins started along c. All the others leave it out. With Pa to Cm we haven't tested the coupling's effect on the formation energy against measurement, and it can differ much between functionals and between programs.", "The hull is built from a list of measured and predicted phases of these elements, in the same method. Most of those were relaxed by a learned potential and then loosely by DFT, which in a few left the potential's cell as it was.", "In our tests the cohesive energies of Th to Cm missed by up to 1 eV per atom.", "A label such as In1 counts that element's sites, in the structure's order.", "Our list of phases has no other structure of this formula, so none was compared.", "Few compounds of Pa have been made, so a missing competing phase is likelier than usual.", "A partly filled 5f shell has several states in r²SCAN, and a calculation can end in one that is up to 0.1 eV per atom above the lowest, with another gap and another ranking of the magnetic orders.", "The moments on protactinium are the spins alone, without the orbital moment, which opposes the spin and is usually as large or larger. The real moments on protactinium, and their order, may be quite different, or they may vanish.", "Protactinium has no stable isotope, so this crystal is radioactive.", "With spin–orbit coupling a gap in r²SCAN+rVV10 is usually too narrow, so it needn't be nearer the real one than the gap without.", "r²SCAN+rVV10 can choose the wrong magnetic order, or give one to a crystal that really has none."], "caution": "Some of these results are doubtful; see the notes after them.", "structure": {"cell": {"a": 11.278, "b": 9.477, "c": 9.207, "beta": 128.93}, "sites": [["In", "2a", 0, 0, 0], ["In", "4b", 0.0089, 0.3071, 0.3906], ["Pa", "2a", 0.4235, 0, 0.8329], ["Br", "2a", 0.0973, 0, 0.4582], ["Br", "2a", 0.2534, 0, -0.0435], ["Br", "2a", 0.6451, 0, 0.7848], ["Br", "4b", 0.1225, 0.3156, 0.1483], ["Br", "4b", 0.3636, 0.2777, 0.6638]], "relaxed_in": "r²SCAN+rVV10", "before_relaxation": {"source": "a calculated one from the Alexandria database", "space_group": "Cm", "cell": {"a": 11.602, "b": 9.861, "c": 9.239, "beta": 127.44}, "sites": [["In", "2a", 0, 0, 0], ["In", "4b", 0.0278, 0.2958, 0.4258], ["Pa", "2a", 0.4356, 0, 0.8652], ["Br", "2a", 0.1252, 0, 0.5058], ["Br", "2a", 0.2794, 0, 0.0066], ["Br", "2a", 0.6421, 0, 0.7969], ["Br", "4b", 0.1241, 0.3169, 0.1647], ["Br", "4b", 0.3721, 0.2686, 0.6913]]}}, "values": {"formation_energy_eV_per_atom": -1.141, "energy_above_hull_meV_per_atom": 43, "cohesive_energy_eV_per_atom": 3.43, "band_gap_eV": 1.02, "gap_is_direct": true, "least_direct_gap_eV": 1.02, "density_g_per_cm3": 4.92, "volume_Å3_per_atom": 34.79, "magnetic_order": "ferromagnetic", "kind_of_order_is_decided_in_this_method": false, "net_moment_μB_per_formula_unit": 1.0, "formation_energy_with_spin_orbit_eV_per_atom": -1.133, "band_gap_with_spin_orbit_eV": 0.8, "dimensions_of_bonding": 3, "is_polar": true, "nearest_neighbours_Å": {"Pa–Br": 2.78, "In–Br": 3.01}, "neighbours": {"In1": "7 Br (6 at 3.12 to 3.22 and 1 at 3.63 Å)", "In2": "6 Br at 3.01 to 3.63 Å and 1 In at 3.66 Å [1 more Br at 3.85 Å]", "Pa": "7 Br at 2.78 to 3.08 Å", "Br1": "3 In (2 at 3.01 and 1 at 3.63 Å) and 1 Pa at 3.08 Å", "Br2": "1 Pa at 2.78 Å and 1 In at 3.12 Å", "Br3": "1 Pa at 2.80 Å and 3 In (1 at 3.16 and 2 at 3.44 Å)", "Br4 and Br5": "1 Pa at 2.89 to 2.91 Å and 2 In at 3.12 to 3.22 Å"}, "lowest_mixture_of_other_formulas": [{"formula": "In2PaBr6", "space_group": "P2_1/c", "share_of_atoms": 0.818, "formation_energy_eV_per_atom": -1.282, "structure_is_from": "Alexandria"}, {"formula": "InBr", "space_group": "Cmcm", "share_of_atoms": 0.182, "formation_energy_eV_per_atom": -0.741, "structure_is_from": "the Materials Project"}], "energy_above_that_mixture_meV_per_atom": 43}, "notes_on_the_results": {"notes": ["Another state ties with parallel spins, which are shown by convention.", "Through its 7 Br, In1 shares edges with 6 In and 2 Pa, and corners with 3 Pa. Through its 6 Br, In2 shares edges with 4 In and 2 Pa, and corners with 3 In (In–Br–In 115 to 150°) and 2 Pa. Through its 7 Br, Pa shares edges with 6 In, and corners with 7 In.", "The formation energy is relative to fcc In, tetragonal Pa and solid Br₂.", "The magnetic order is undecided, since the lowest states are too close to rank with confidence. The spins lie 7.4 Å or more apart and hardly couple, so they would be paramagnetic at all but the lowest temperatures.", "The band gap is direct, at the zone-boundary point k = (0, 1, 0). Both edges of the gap belong to the majority spin. r²SCAN puts the filled 5f levels of protactinium too high and the empty ones too low, so the real gap may be much wider than r²SCAN's, as it was by 1.5 to 2 eV in our tests of three dioxides. Here k is in the reciprocal axes of the conventional cell."]}, "run_times": {"relaxation_and_ground_state": ["The learned potential PET-MAD, first guess at the structure, which DFT may not use (11 atoms): 24 s on 4 vCPUs (AMD EPYC).", "r²SCAN+rVV10 single point, 6 runs (11 atoms): from 9 s (24 k-points, light settings) to 40 s (24 k-points, spin-polarised) on 4 vCPUs (Intel Xeon), summing to 2.1 min.", "r²SCAN+rVV10 single point, 4 runs (22 atoms, spin-polarised, light settings): from 13 s (12 k-points) to 16 s (16 k-points) on 16 vCPUs (Intel Xeon), summing to 58 s.", "r²SCAN+rVV10 relaxation, 4 runs (spin-polarised): from 21 s (11 atoms, 100 k-points, 2 steps) to 84 s (22 atoms, 64 k-points, 2 steps) on 16 vCPUs (Intel Xeon), summing to 2.8 min.", "r²SCAN+rVV10 single point with band energies, 3 runs (11 atoms, spin-polarised): from 10 s (24 k-points, bands at 15 k-points) to 44 s (128 k-points, bands at 63 k-points) on 16 vCPUs, summing to 71 s.", "r²SCAN+rVV10+SOC single point with band energies, 2 runs (11 atoms, 24 k-points): 31 s (with a search for the band edges over many further k-points) and 36 s (bands at 15 k-points) on 16 vCPUs (Intel Xeon).", "Together these used 1.8 vCPU-hours."]}}